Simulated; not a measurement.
{"formula": "La2CrC2", "space_group": "C2/m", "property": "plasma frequency and Fermi velocity", "method": {"name": "r²SCAN", "program": "The DFT code and BoltzTraP2 26.3.1", "known_error": "In our tests on 28 metals, its plasma frequencies missed the measured ones by 13% in the median and were mostly too high, most of all in the magnets Fe and FeSn, at 1.7 and 2.6 times the measured."}, "notes": ["BoltzTraP2 interpolated the bands from 1214 irreducible k-points. The sums over the Fermi surface are at 300 K, without spin–orbit coupling. The plasma frequency is Drude's, unscreened. All electrons are taken to have one mean free path λ, which isn't calculated. Correlations that make electrons heavier are left out.", "These are the figures of the magnetic order that is given, and can change much with that order.", "The remaining notes are on the crystal's structure and ground state.", "r²SCAN puts the magnetic metals Cr, Fe and Co too low in energy beside many of their compounds, so one that has been made can seem unstable, most of all where that element is among its competing phases.", "r²SCAN can give a metal moments that are too large, or that the real one lacks, and can choose the wrong order."], "caution": "The crystal's structure or ground state is in some doubt; see the notes after the results.", "structure": {"cell": {"a": 11.504, "b": 5.508, "c": 6.876, "beta": 121.48}, "sites": [["La", "4i", 0.0405, 0, 0.2941], ["La", "4i", 0.3135, 0, 0.8633], ["Cr", "4i", 0.3698, 0, 0.3701], ["C", "4i", 0.1935, 0, 0.129], ["C", "4i", 0.4946, 0, 0.7037]], "relaxed_in": "r²SCAN", "starting_structure": "a calculated one from the Alexandria database"}, "values": {"plasma_frequency_eV": 1.94, "rms_fermi_velocity_1e5_m_per_s": 2.78, "resistivity_times_mean_free_path_1e-16_ohm_m2": 38.5, "lowest_plasma_frequency_eV": 1.04, "highest_plasma_frequency_eV": 2.65, "resistivity_times_mean_free_path_along_best_axis_1e-16_ohm_m2": 22.6, "resistivity_times_mean_free_path_along_worst_axis_1e-16_ohm_m2": 98.4}, "ground_state": {"method": "r²SCAN", "program": "dft", "energy_above_hull_meV_per_atom": 79, "magnetic_order": "antiferromagnetic", "kind_of_order_is_decided_in_this_method": false}, "notes_on_the_results": {"notes": ["The plasma frequency is 2.65 eV along b, 1.78 at 6° from a and 1.04 at 6° from the normal to the ab plane, with a root mean square of 1.94. On their own k-mesh, these sums have 0.35 states per eV and atom at the Fermi level.", "The resistivity times λ is 22.6 × 10⁻¹⁶ Ω m² along b, 42.4 at 7° from a and 98.4 at 7° from the normal to the ab plane, with a harmonic mean of 38.5.", "The remaining notes are on the crystal's structure and ground state.", "The magnetic order is undecided, since the lowest states are too close to rank with confidence."]}, "run_times": {"this_property": ["r²SCAN single point with band energies, 9 runs (20 atoms, 240 k-points, spin-polarised): from 55 s (bands at 69 k-points) to 3.4 min (bands at 405 k-points) on 16 vCPUs, summing to 19 min.", "BoltzTraP2, band interpolation and Boltzmann transport, 4 runs (20 atoms, 18 bands): from 4 s (69 irreducible k-points) to 11 s (1,214 irreducible k-points) on 4 vCPUs (AMD EPYC), summing to 24 s.", "Together these used 5.2 vCPU-hours."]}}